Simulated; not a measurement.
{"formula": "RbCaScF6", "space_group": "Imma", "property": "spin–orbit splittings at the band edges", "method": {"name": "r²SCAN with spin–orbit coupling", "program": "dft", "known_error": "In our tests on 11 semiconductors with no atom heavier than tellurium, r²SCAN's split-off energies were typically 5% under the measured ones (in Carrier and Wei, arXiv:cond-mat/0403409), while its gaps are usually too narrow, and its spin splittings have had only one test against measurement (Sakano et al., arXiv:1205.3005)."}, "notes": ["The bands, and so the gap, were made self-consistent with spin–orbit coupling, with no atom moved.", "The crystal has an inversion, which with time reversal keeps every level twofold, so no band's spins are split.", "Coordinates of k are in the reciprocal axes of the conventional cell.", "The remaining notes are on the crystal's structure and ground state.", "The gap of a halide in r²SCAN is typically 25 to 35% too narrow, by our tests."], "structure": {"cell": {"a": 7.771, "b": 7.867, "c": 11.168}, "sites": [["Rb", "4e", 0, 0.25, 0.5934], ["Ca", "4c", 0.25, 0.25, 0.25], ["Sc", "4a", 0, 0, 0], ["F", "4e", 0, 0.25, 0.3444], ["F", "4e", 0, 0.25, 0.9575], ["F", "16j", 0.1845, 0.0377, 0.122]], "relaxed_in": "r²SCAN", "starting_structure": "a calculated one from the Alexandria database"}, "values": {"r²SCAN_gap_without_the_coupling_eV": 6.85, "r²SCAN_gap_with_the_coupling_eV": 6.85, "valence_top_at": "zone-boundary point k = (0, 0, 1)", "conduction_bottom_at": "Γ", "valence_spin_splitting_meV": 0, "valence_spin_splitting_coefficient_α_eV_Å": 0, "conduction_spin_splitting_meV": 0, "conduction_spin_splitting_coefficient_α_eV_Å": 0}, "ground_state": {"method": "r²SCAN", "program": "dft", "energy_above_hull_meV_per_atom": 73, "magnetic_order": "none"}, "notes_on_the_results": {"notes": ["Without the coupling, neither edge is a threefold level that lies clear of the other bands, so no split-off energy is given."]}, "run_times": {"this_property": ["r²SCAN+SOC single point with band energies (18 atoms, 3×3×3 k-mesh, with a search for the band edges over many further k-points): 6 s on 16 vCPUs (AMD EPYC)."]}}